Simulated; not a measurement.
{"formula": "YMgNi10", "space_group": "Pmmm", "property": "orbital make-up of the electronic states", "method": {"name": "r²SCAN, with Löwdin's projections of the states", "program": "our DFT code", "known_error": "In our tests on 61 crystals, our DFT code and VASP agreed within 0.05 eV on a centre and 1 point on a share nine times in ten, but another choice of orbitals often changes a share by 10 to 60% of itself, and typically moves a centre by 0.1 eV, or by 0.3 for an early metal's d and 0.7 for a metal's p."}, "notes": ["Our DFT code projects the states on free atoms' orbitals, made orthogonal by Löwdin's method, and our own script averages over energy, so counts and shares are approximate.", "A shell's centre is the mean energy of the middle 80% of its filled states, over all its element's atoms, and its marks are the means around their 10% and 90% points. Its count includes its share of the bonds, so a formally empty shell has one too.", "Energies are from the Fermi level, and states are counted down to −12 eV, or −17 for Y 4d. A shell may have gaps between its marks, so its centre is a mean and needn't be a level. Weight in a distant band can pull a mark far out, and the centre too.", "Densities of states are of both spins, and are converged to about 5%, except beside narrow peaks and in dips. Those at the Fermi level are averaged over about 0.1 eV, so beside a steep edge they take in its tail.", "The rest of the states lies in shells that aren't named, such as most elements' outer s, or in no orbital, as between the atoms. Most metals' empty p shells aren't projected on, so their neighbours' counts and shares take in part of that weight.", "The d shell of Y is wide enough to take in part of the neighbours' states, so its weight in the filled states and at the Fermi level can be too high.", "The remaining notes are on the crystal's structure and ground state.", "r²SCAN can give a metal moments that are too large, or that the real one lacks, and can choose the wrong order."], "values": {"filled_shells": {"Y 4d": {"electrons_per_atom": 2.3, "centre_eV": -2.84, "lower_mark_eV": -5.1, "upper_mark_eV": -0.9}, "Ni 3d": {"electrons_per_atom": 8.9, "centre_eV": -1.99, "lower_mark_eV": -3.7, "upper_mark_eV": -0.5}}, "states_at_the_fermi_level_per_eV_per_atom": 0.79, "mean_states_per_eV_per_atom_in_ranges_from_the_fermi_level": {"−1.5 to 0 eV": 2.03, "−0.3 to 0 eV": 1.05, "0 to 0.3 eV": 0.69, "0 to 1.5 eV": 0.56}, "shares_at_the_fermi_level_percent": {"Ni 3d": 83, "Y 4d": 3, "the rest": 14}, "states_at_the_fermi_level_per_eV_per_atom_of_its_element": {"Y 4d": 0.25, "Ni 3d": 0.79}}, "structure": {"cell": {"a": 3.926, "b": 4.759, "c": 8.252}, "sites": [["Y", "1a", 0, 0, 0], ["Mg", "1g", 0, 0.5, 0.5], ["Ni", "1d", 0.5, 0, 0.5], ["Ni", "1f", 0.5, 0.5, 0], ["Ni", "2q", 0, 0, 0.3412], ["Ni", "2r", 0, 0.5, 0.1774], ["Ni", "4v", 0.5, 0.2509, 0.253]], "relaxed_in": "r²SCAN", "starting_structure": "a calculated one from the Alexandria database"}, "ground_state": {"method": "r²SCAN", "program": "our DFT code", "energy_above_hull_meV_per_atom": 55, "magnetic_order": "ferromagnetic"}, "notes_on_the_results": {"notes": ["Within 1.5 eV of the Fermi level the density of states, per eV and atom and averaged over about 0.1 eV, is highest (2.68) at −1.15 eV. Within 1.5 eV of the Fermi level it is lowest (0.36) at +1.15 eV."]}, "run_times": {"this_property": ["Our DFT code, r²SCAN single point with density of states (12 atoms, 360 k-points, 1,904-point k-mesh for the density of states, spin-polarised): 82 s on 16 vCPUs (Intel Xeon)."]}}